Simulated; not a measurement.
{"formula": "Li2PaPuSe4", "space_group": "P2/m", "property": "orbital make-up of the electronic states", "method": {"name": "r²SCAN, with Löwdin's projections of the states", "program": "our DFT code", "known_error": "In our tests on 61 crystals, our DFT code and VASP agreed within 0.05 eV on a centre and 1 point on a share nine times in ten, but another choice of orbitals often changes a share by 10 to 60% of itself, and typically moves a centre by 0.1 eV, or by 0.3 for an early metal's d and 0.7 for a metal's p."}, "notes": ["Our DFT code projects the states on free atoms' orbitals, made orthogonal by Löwdin's method, and our own script averages over energy, so counts and shares are approximate.", "A shell's centre is the mean energy of the middle 80% of its filled states, over all its element's atoms, and its marks are the means around their 10% and 90% points. Its count includes its share of the bonds, so a formally empty shell has one too.", "Energies are from the Fermi level, and states are counted down to −12 eV, or −17 for Pa 6d, Pu 6d and Se 4p. A shell may have gaps between its marks, so its centre is a mean and needn't be a level. Weight in a distant band can pull a mark far out, and the centre too.", "In reality the 5f states of Pa and Pu are much changed by spin–orbit coupling and by correlation, which are left out, so their figures are only a rough guide.", "Densities of states are of both spins, and are converged to about 5%, except beside narrow peaks and in dips. Those at the Fermi level are averaged over about 0.1 eV, so beside a steep edge they take in its tail.", "The rest of the states lies in shells that aren't named, such as most elements' outer s, or in no orbital, as between the atoms. Most metals' empty p shells aren't projected on, so their neighbours' counts and shares take in part of that weight.", "The d shells of Pa and Pu are wide enough to take in part of the neighbours' states, so their weight in the filled states and at the Fermi level can be too high.", "These states are calculated without spin–orbit coupling, which would split Se 4p.", "The remaining notes are on the crystal's structure and ground state.", "Few compounds of Pa have been made, so a missing competing phase is likelier than usual.", "A partly filled 5f shell has several states in r²SCAN, and a calculation can end in one that is up to 0.1 eV per atom above the lowest, with another gap and another ranking of the magnetic orders.", "The ground state's moments on protactinium and plutonium are the spins alone, without the orbital moments that spin–orbit coupling brings. The real moments on protactinium and plutonium, and their order, may be quite different, or they may vanish.", "r²SCAN puts the filled 5f levels of protactinium and plutonium too high and the empty ones too low, which can close a gap, and then makes its magnetic order unreliable.", "r²SCAN can give a metal moments that are too large, or that the real one lacks, and can choose the wrong order."], "caution": "The crystal's structure or ground state is in some doubt; see the notes after the results.", "structure": {"cell": {"a": 6.993, "b": 4.102, "c": 7.138, "beta": 109.67}, "sites": [["Li", "1a", 0, 0, 0], ["Li", "1f", 0, 0.5, 0.5], ["Pa", "1e", 0.5, 0.5, 0], ["Pu", "1g", 0.5, 0, 0.5], ["Se", "2m", 0.2415, 0, 0.7525], ["Se", "2n", 0.2409, 0.5, 0.2405]], "relaxed_in": "r²SCAN", "starting_structure": "a calculated one from the Alexandria database"}, "values": {"filled_shells": {"Pa 6d": {"electrons_per_atom": 2.4, "centre_eV": null, "lower_mark_eV": null, "upper_mark_eV": -1.4}, "Pa 5f": {"electrons_per_atom": 1.9, "centre_eV": -1.06, "lower_mark_eV": -3.5, "upper_mark_eV": -0.1}, "Pu 6d": {"electrons_per_atom": 2.0, "centre_eV": null, "lower_mark_eV": null, "upper_mark_eV": -2.0}, "Pu 5f": {"electrons_per_atom": 5.5, "centre_eV": -0.96, "lower_mark_eV": -2.2, "upper_mark_eV": -0.3}, "Se 4p": {"electrons_per_atom": 4.6, "centre_eV": -3.65, "lower_mark_eV": -4.9, "upper_mark_eV": -2.6}}, "states_at_the_fermi_level_per_eV_per_atom": 0.36, "mean_states_per_eV_per_atom_in_ranges_from_the_fermi_level": {"−1.5 to 0 eV": 0.55, "−0.3 to 0 eV": 0.77, "0 to 0.3 eV": 0.5, "0 to 1.5 eV": 1.03}, "shares_at_the_fermi_level_percent": {"Pu 5f": 39, "Pa 5f": 36, "Pa 6d": 12, "Pu 6d": 6, "Se 4p": 5, "the rest": 2}, "states_at_the_fermi_level_per_eV_per_atom_of_its_element": {"Pa 6d": 0.33, "Pa 5f": 1.04, "Pu 6d": 0.16, "Pu 5f": 1.12, "Se 4p": 0.037}}, "ground_state": {"method": "r²SCAN", "program": "our DFT code", "energy_above_hull_meV_per_atom": 26, "magnetic_order": "ferromagnetic", "kind_of_order_is_decided_in_this_method": false}, "notes_on_the_results": {"notes": ["Part of Pa 6d lies far down, among the s bands, which pull its lower mark down to −13.0 eV, and can pull its centre too, which comes out at −4.83 eV, so neither is given as a value.", "Part of Pu 6d lies far down, among the s bands, which pull its lower mark down to −13.6 eV, and can pull its centre too, which comes out at −5.19 eV, so neither is given as a value.", "Within 1.5 eV of the Fermi level the density of states, per eV and atom and averaged over about 0.1 eV, is highest (2.22) at +1.45 eV. Within 1.5 eV of the Fermi level it is lowest (0.19) at −0.80 eV.", "The remaining notes are on the crystal's structure and ground state.", "The magnetic order is undecided, since the lowest states are too close to rank with confidence."]}, "run_times": {"this_property": ["Our DFT code, r²SCAN single point with density of states (8 atoms, 324 k-points, 1,600-point k-mesh for the density of states, spin-polarised): 2.6 min on 16 vCPUs (Intel Xeon)."]}}